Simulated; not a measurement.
{"series": "Scattering at Pt2Al3(01-12), under a thin layer or a sheet", "what_changes": "the layer", "about": "These values are gathered from the members' own records, and the series may have further members that aren't given here. A pair of members is compared in the methods that have both. The methods disagree on it if two put it in opposite orders, each by more than any stated margin, and it's otherwise too close to tell if one is within that margin. Signs are counted likewise. A percentage is null where the mean size is within the margin. Agreement between methods doesn't show that they're right.", "quantities": [{"quantity": "drift_lost", "methods_and_checks": ["Plane-wave PAW DFT in the DFT code gave the probabilities with which the face reflects each Bloch state at the Fermi level of a half-infinite crystal into each other one. Boltzmann's equation then gave what that costs a current along the face, with the crystal's own band velocities and one mean free path for all states. Nothing is fitted. Structures were relaxed in r²SCAN (with rVV10 under a sheet), in cells about 1 nm wide, but for steps and ordered layers. A learned potential first relaxed any defects and roughness, and annealed or melted any cover that was laid at random, which may have ordered. All methods share those structures. Faces and their endings were chosen by their geometry, and not by their energies. drift_lost is 0 for a face that keeps every electron's velocity along it, and 1 for a diffuse one, and it passes 1 where electrons are turned back. One minus it is the specularity that gives a thick film the same resistivity under Fuchs' boundary condition on this crystal's own Fermi surface. That isn't the one that the free-electron formula would fit, nor the share that keeps its wavevector. The added resistivity times the thickness is for one such face on a film that is much thicker than the mean free path, and doesn't depend on that path. Both are means over the current's directions in the face, unless one is named. A point defect's cross-section is the rise in drift_lost over the flat bare face's, times the area for each defect. The atoms are frozen. Left out are roughness on scales beyond the cell, any conduction by surface states or by a covering layer itself, collisions while an electron lingers at the face, and a thin film's own quantised bands. This method missed its lab check. The main method differed from 14 measured rises in resistivity of thin single-crystal films, of 6 elemental metals, by a factor of 1.8 on average (all too low), with a guessed roughness or cover and the other face diffuse. In the one magnet it was over fourfold too low. It differed from 12 measured effects of covering or roughening a face by a factor of 2.0 on average, and on differences between one metal's covers did hardly better than predicting none. Nearly all of those measurements are from one laboratory. No compound has a firm check. Earlier calculations of scattering at faces missed too. For adsorbates in eight small cells, a cutoff of 570 eV, a thicker slab and a denser self-consistent mesh each moved drift_lost by at most 1.5%, four times the summed k-points by at most 3% (but one bare face's by 7%), and a deeper and finer relaxation by at most 6%. Cells 1.5 times as wide moved it by at most 3% for four rough faces and by +13% for an oxidised one, and raised four lone adsorbates' cross-sections by 0 to 23%. A smearing of 0.2 eV can itself change a face's reflections. Quantum wave packets, in tight-binding models fitted to DFT, were run on wide unrelaxed films 4 to 10 nm thick, with a lifetime of 15 fs. Their rise over the bulk's resistivity was the following multiple of this model's for the same finite film: 1.07 to 1.4 for rough Cu(111) and Cu(100), 1.4 to 1.6 for rough Rh(111), 1.6 to 2.4 for rough Mo(100), 0.8 to 0.9 for flat Cu(111), 1.2 to 1.3 for flat Rh(111), and 1.6 to 1.9 for flat Mo(100). On flat Cu(100) they gave a rise of 2 to 4%, where this model gives under 0.5%."], "members": [{"member": "flat and bare", "r²SCAN": 0.518, "PBEsol": 0.516, "LAK": 0.524, "PBEsol+SOC": 0.544}, {"member": "a thin quenched layer of Al2O3"}, {"member": "a thin quenched layer of SiO2", "r²SCAN": 0.884, "PBEsol": 0.881, "LAK": 0.891, "PBEsol+SOC": 0.881}, {"member": "a thin quenched layer of TiN", "note": "So thin a layer of TiN can crystallise as it cools, and its scattering then hangs on how its count of atoms fits the cell. Here one sample formed planes, of 2+31+33 atoms. Sample 1 of the layer is at least partly crystalline: in its most ordered slice of 16 heavy atoms, the strongest Bragg peak off the normal is 0.98 of the way from that of random places to a lattice's.", "r²SCAN": 0.868, "PBEsol": 0.854, "LAK": 0.877, "PBEsol+SOC": 0.848}]}]}